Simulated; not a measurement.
{"formula": "Fe4P3", "space_group": "C2/m", "property": "magnetic moments under pressure", "method": {"name": "r²SCAN, from cells of slightly less and more volume with the shape and atoms relaxed, at 0 K", "program": "dft", "known_error": "In our tests of r²SCAN on three strongly magnetic metals, the net moment's fall with pressure was within 12% of the measured one in two of them, but three times too small in YFe₂, and in 29 crystals whose d ln m/d ln V was 1 or more, another meta-GGA found no magnetic order in half, and typically differed by a factor of two in the rest."}, "notes": ["The remaining notes are on the crystal's structure and ground state.", "r²SCAN puts the magnetic metals Cr, Fe and Co too low in energy beside many of their compounds, so one that has been made can seem unstable, most of all where that element is among its competing phases.", "r²SCAN can give a metal moments that are too large, or that the real one lacks, and can choose the wrong order."], "structure": {"cell": {"a": 12.466, "b": 3.101, "c": 8.584, "beta": 99.83}, "sites": [["Fe", "2a", 0, 0, 0], ["Fe", "2c", 0, 0, 0.5], ["Fe", "4i", 0.2161, 0, 0.1795], ["Fe", "4i", 0.3436, 0, 0.566], ["Fe", "4i", 0.43, 0, 0.2578], ["P", "4i", 0.0621, 0, 0.2641], ["P", "4i", 0.1818, 0, 0.6506], ["P", "4i", 0.344, 0, 0.0069]], "relaxed_in": "r²SCAN", "starting_structure": "a guess, made by putting other elements into a known structure and scaling its cell"}, "values": {"log_moment_slope_with_log_volume": 1.5, "hydrostatic_bulk_modulus_GPa": 163}, "ground_state": {"method": "r²SCAN", "program": "dft", "energy_above_hull_meV_per_atom": 64, "magnetic_order": "antiferromagnetic"}, "notes_on_the_results": {"notes": ["With 2% less and more volume (steps of 0.02 in ln V), and the shape and atoms relaxed, in the same magnetic order, the pressure changes by +3.51 and −3.00 GPa, which is a bulk modulus of 163 GPa. Each 1% of volume changes a by 0.21%, b by 0.52% and c by 0.29%, and the angles too.", "The integral of the spin density's size, which is 1.13 μB per atom, changes by −2.73% when squeezed and by +3.25% when stretched, so d ln m/d ln V is 1.50."]}, "run_times": {"this_property": ["r²SCAN relaxation in a fixed cell, 9 runs (28 atoms, 264 k-points, spin-polarised): from 2.8 min (5 steps) to 4.7 min (4 steps) on 16 vCPUs, summing to 37 min."]}}